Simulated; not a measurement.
{"formula": "AgSn2Se4", "space_group": "Fd-3m", "property": "optical response and colour of a metal", "method": {"name": "r²SCAN+rVV10", "program": "dft", "known_error": "In our tests on 21 metals, its reflectance near 633 nm missed the measured one by 4 percentage points in the median, but by 19 to 28 in copper, TiN and AuAl₂, and in an earlier test by 38 in VN."}, "notes": ["The spectrum is that of independent particles, without local fields or spin–orbit coupling. The free electrons' damping isn't calculated, but taken as 0.1 eV. The transitions between bands are smeared by 0.1 eV, and their lifetimes, which would smooth peaks and dips, are left out.", "A reflectance is a flat surface's at normal incidence, and the colour is that of its mirror reflection in daylight. They and ε are means over polarisations. The film is free-standing and has that mean ε, and the sunlight is AM1.5G. The sphere is far smaller than the wavelength, and a value for a range is a mean over photon energy.", "The lowest plasmon is taken as the first energy at which ε₁ rises through zero with an ε₂ under 2, or under 5 if that zero is sharp. The strongest peak of energy loss can lie far higher."], "structure": {"origin_choice": 2, "cell": {"a": 11.374}, "sites": [["Ag", "8a", 0.125, 0.125, 0.125], ["Sn", "16d", 0.5, 0.5, 0.5], ["Se", "32e", 0.256, 0.256, 0.256]], "relaxed_in": "r²SCAN+rVV10", "starting_structure": "a calculated one from the Alexandria database"}, "values": {"unscreened_plasma_energy_of_free_electrons_eV": 3.03, "lowest_plasmon_eV": 0.93, "interband_onset_eV": null, "width_of_clear_window_above_plasmon_eV": 0.39, "reflectance_percent": {"450 nm": 31, "550 nm": 30, "633 nm": 26, "650 nm": 26}, "permittivity_at_633_nm": {"ε1": 8.3, "ε2": 3.8}, "interband_ε2": {"0.5 eV": 0.5, "0.75 eV": 0.0, "1 eV": 0.0, "1.25 eV": 0.36, "1.5 eV": 3.0, "2 eV": 3.5, "3 eV": 5.2, "5 eV": 13}, "colour_CIELAB": {"L*": 61, "a*": -3, "b*": -2, "C*": 4}, "sunlight_absorbed_by_an_opaque_piece_percent": 68, "daylight_through_a_10_nm_film_percent": 57, "absorption_of_a_small_sphere_in_water_um2_per_um3": {"400 to 700 nm": 6.1, "700 to 1350 nm": 3.1}, "mean_interband_ε2_from_800_to_2500_nm": 0.58}, "ground_state": {"method": "r²SCAN+rVV10", "program": "dft", "energy_above_hull_meV_per_atom": 52, "magnetic_order": "none"}, "notes_on_the_results": {"notes": ["With the transitions between bands, the lowest plasmon lies at 0.93 eV, where the mean ε₁ rises through zero and ε₂, with the free electrons' part, is 1.1.", "Up to 8 eV, the mean ε₂ of the transitions between bands has local peaks of 15 at 3.8 eV and 14 at 5.1 eV. It is already over 1 at 0.3 eV, the lowest energy that is looked at, so no onset is given. But it falls under 1 higher up. Counting only energies below 5 eV, it stays there longest from 0.46 eV, and that stretch ends at 1.33 eV. It stays under 1 from the plasmon up to 1.33 eV, which is a clear window of 0.39 eV.", "Between 0.5 and 5 eV, a small sphere of it in water absorbs with its most prominent peak at 0.82 eV, where its cross-section for each volume is 53 μm² per μm³ and ε is −3.5 + 1.6i. The sphere's plasmon needs ε₁ near −3.5 and a small ε₂."]}, "run_times": {"this_property": ["r²SCAN+rVV10 single point with independent-particle optics (14 atoms, 6×6×6 k-mesh, 215 bands, k·p interpolation between the k-points): 69 s on 4 vCPUs (AMD EPYC)."]}}